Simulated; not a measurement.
{"formula": "Hf3GeP2", "space_group": "Immm", "property": "plasma frequency and Fermi velocity", "method": {"name": "r²SCAN", "program": "The DFT code and BoltzTraP2 26.3.1", "known_error": "In our tests on 28 metals, its plasma frequencies missed the measured ones by 13% in the median and were mostly too high, most of all in the magnets Fe and FeSn, at 1.7 and 2.6 times the measured."}, "notes": ["BoltzTraP2 interpolated the bands from 308 irreducible k-points. The sums over the Fermi surface are at 300 K, without spin–orbit coupling. The plasma frequency is Drude's, unscreened. All electrons are taken to have one mean free path λ, which isn't calculated. Correlations that make electrons heavier are left out."], "structure": {"cell": {"a": 3.74, "b": 5.284, "c": 11.215}, "sites": [["Hf", "2a", 0, 0, 0], ["Hf", "4i", 0, 0, 0.3261], ["Ge", "2d", 0.5, 0, 0.5], ["P", "4j", 0.5, 0, 0.1647]], "relaxed_in": "r²SCAN", "starting_structure": "a calculated one from the Alexandria database"}, "values": {"plasma_frequency_eV": 5.3, "rms_fermi_velocity_1e5_m_per_s": 7.51, "resistivity_times_mean_free_path_1e-16_ohm_m2": 13.7, "lowest_plasma_frequency_eV": 4.67, "highest_plasma_frequency_eV": 5.89, "resistivity_times_mean_free_path_along_best_axis_1e-16_ohm_m2": 11.8, "resistivity_times_mean_free_path_along_worst_axis_1e-16_ohm_m2": 16.8}, "ground_state": {"method": "r²SCAN", "program": "dft", "energy_above_hull_meV_per_atom": 44, "magnetic_order": "none"}, "notes_on_the_results": {"notes": ["The plasma frequency is 5.89 eV along b, 5.26 along a and 4.67 along c, with a root mean square of 5.30. On their own k-mesh, these sums have 0.35 states per eV and atom at the Fermi level.", "The resistivity times λ is 11.8 × 10⁻¹⁶ Ω m² along b, 13.5 along a and 16.8 along c, with a harmonic mean of 13.7."]}, "run_times": {"this_property": ["r²SCAN single point with band energies (6 atoms, 432 k-points, bands at 112 k-points): 17 s on 4 vCPUs (AMD EPYC).", "r²SCAN single point with band energies, 2 runs (6 atoms, 432 k-points): 12 s (bands at 320 k-points) and 14 s (bands at 308 k-points) on 16 vCPUs.", "BoltzTraP2, band interpolation and Boltzmann transport, 2 runs (6 atoms, 6 bands): 9 s (112 irreducible k-points) and 10 s (308 irreducible k-points) on 4 vCPUs (AMD EPYC).", "Together these used 9.3 vCPU-minutes."]}}